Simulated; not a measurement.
{"formula": "FeP4", "space_group": "C2/c", "property": "orbital make-up of the electronic states", "method": {"name": "r²SCAN, with Löwdin's projections of the states", "program": "our DFT code", "known_error": "In our tests on 61 crystals, our DFT code and VASP agreed within 0.05 eV on a centre and 1 point on a share nine times in ten, but another choice of orbitals often changes a share by 10 to 60% of itself, and typically moves a centre by 0.1 eV, or by 0.3 for an early metal's d and 0.7 for a metal's p."}, "notes": ["Our DFT code projects the states on free atoms' orbitals, made orthogonal by Löwdin's method, and our own script averages over energy, so counts and shares are approximate.", "A shell's centre is the mean energy of the middle 80% of its filled states, over all its element's atoms, and its marks are the means around their 10% and 90% points. Its count includes its share of the bonds, so a formally empty shell has one too.", "Energies are from the valence-band top, and states are counted down to −12 eV, or −17 for P 3p. A shell may have gaps between its marks, so its centre is a mean and needn't be a level. Weight in a distant band can pull a mark far out, and the centre too.", "The shares of the highest filled and the lowest empty state are means over any states that are degenerate with them. Those within 0.3 eV can differ, since a flatter band nearby can outweigh that state.", "The rest of the states lies in shells that aren't named, such as most elements' outer s, or in no orbital, as between the atoms. Most metals' empty p shells aren't projected on, so their neighbours' counts and shares take in part of that weight.", "The remaining notes are on the crystal's structure and ground state.", "The gap in r²SCAN is typically 20 to 30% too narrow, by our tests."], "structure": {"cell": {"a": 5.044, "b": 10.38, "c": 11.067, "beta": 91.23}, "sites": [["Fe", "4c", 0.25, 0.25, 0], ["Fe", "4e", 0, 0.576, 0.25], ["P", "8f", 0.0395, 0.407, 0.5498], ["P", "8f", 0.0605, 0.1032, 0.5241], ["P", "8f", 0.2009, 0.0721, 0.7161], ["P", "8f", 0.201, 0.2326, 0.2075]], "relaxed_in": "r²SCAN", "starting_structure": "a measured one from the Crystallography Open Database"}, "values": {"filled_shells": {"Fe 3d": {"electrons_per_atom": 7.1, "centre_eV": -1.7, "lower_mark_eV": -4.3, "upper_mark_eV": -0.5}, "P 3p": {"electrons_per_atom": 3.4, "centre_eV": -4.68, "lower_mark_eV": -10.5, "upper_mark_eV": -1.6}}, "shares_within_0.3_eV_of_the_valence_band_top_percent": {"Fe 3d": 56, "P 3p": 38, "the rest": 7}, "shares_within_0.3_eV_of_the_conduction_band_bottom_percent": {"Fe 3d": 46, "P 3p": 28, "the rest": 27}, "shares_of_the_highest_filled_state_percent": {"Fe 3d": 46, "P 3p": 45, "the rest": 9}, "shares_of_the_lowest_empty_state_percent": {"Fe 3d": 52, "P 3p": 26, "the rest": 22}}, "ground_state": {"method": "r²SCAN", "program": "our DFT code", "energy_above_hull_meV_per_atom": 0, "magnetic_order": "none"}, "run_times": {"this_property": ["Our DFT code, r²SCAN single point with density of states (20 atoms, 108 k-points, 720-point k-mesh for the density of states): 33 s on 16 vCPUs (AMD EPYC)."]}}